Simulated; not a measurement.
{"material": "amorphous SiO₂/largely crystalline HfO₂ with an oxide layer of 50% Sm and 50% V", "family": "dipole layers between amorphous silica and largely crystalline hafnia", "design": {"dopant": "Sm", "codopant": "V", "share": 50}, "added_cations_1e14_per_cm2": {"Sm": 3.63, "V": 3.63}, "method": "Learned potentials made this structure. NEP89 quenched the two films, and PET-MAD relaxed them, and then, with every mass set to 25 u, melted the middle of the stack at 5000 K, held it at 3200 K for 4.5 ps, cooled it to 1400 K in 9 ps and then to 100 K, and relaxed it. r²SCAN in our DFT code at 500 eV (PAW, Γ point, dipole correction) then relaxed it for up to 12 steps, towards 0.12 eV/Å. Atoms tagged 0 stayed where the potentials put them, and those tagged 2 moved as one body. The undoped stacks' and crystalline oxides' values were calculated beforehand in our DFT code, with the same PAW files. A threshold shift is the vacuum step of a blank, which is the same stack with a layer of HfO₂, less this stack's. The learned potential is poor for open 4f shells, so it melted Y in place of Sm, and only the DFT relaxation tells the two apart. There Sm is trivalent, with its 4f electrons held in the core, so their levels are left out of the gap.", "check_against_measurements": "This method missed its check: for six elements, differences between mean shifts were 0.32 V off, where 0.25 was allowed and predicting no change gives 0.44. That supports a large change's direction, and not its size. The other quantities are unchecked. No measured shift was compared for Sm. No measured shift was compared for V.", "limits": "There is no silicon channel, gate metal or fixed charge, and the layer was put at the interface by hand. The potentials have no explicit long-range electrostatics. PET-MAD's energies favour large dipoles more than r²SCAN's do, so it probably exaggerates differences between layers. The slab's free faces can set its gap. The melt's height is fixed by an assumed volume for each oxide, which the added thickness mostly repeats.", "note": "This is one small glass. Its step scatters from glass to glass by 0.6 to 1.2 V, depending on the layer, so only the mean of many is a prediction. A state's shares are as our DFT code divides it among the atoms, and another division would give other shares.", "caution": "Some of these results are doubtful; see the notes after them.", "zero_of_the_shifts": "The blank only adds HfO₂ to HfO₂, which should shift nothing, yet its vacuum step lies 0.26 ± 0.05 V from that of the stack with no layer, for an unknown cause. So the zero of these shifts is unsure by about that much, and those from the blank were mostly more negative than the measured ones. This layer's mean shift is negative from the blank and positive from the stack with no layer, so the calculation doesn't show which way it moves a threshold.", "threshold_shift_of_all_cells_V": {"mean": -0.241, "standard_error": 0.066, "cells": 127, "mean_from_the_stack_with_no_layer": 0.026}, "r2SCAN": {"vacuum_step_hafnia_less_silica_eV": -2.026, "slab_gap_eV": 0.56, "highest_filled_state_shares": {"Si": 0.04, "O": 0.95, "Hf": 0.0, "V": 0.0, "Sm": 0.01}, "lowest_empty_state_shares": {"Si": 0.01, "O": 0.24, "Hf": 0.0, "V": 0.74, "Sm": 0.0}, "threshold_shift_V": 0.778, "largest_force_left_eV_per_angstrom": 0.07, "dopants": {"Sm": {"effective_coordination_number": 4.82, "oxygen_bond_angstrom": 2.27, "share_of_its_oxygens_on_Si": 0.6, "share_of_its_oxygens_on_Hf": 0.4}, "V": {"effective_coordination_number": 4.18, "oxygen_bond_angstrom": 1.749, "share_of_its_oxygens_on_Si": 0.44, "share_of_its_oxygens_on_Hf": 0.44}}, "Si_O_Si_bridges": 40, "oxygens_on_one_Si": 16, "O_O_bonds": 0}, "structure_from_the_learned_potentials": {"cell_angstrom": [10.5, 10.5, 30.0], "elements": "Si O O O O O O Si O Si O O Si O Si Si O O O O O O O Si O Si Si Si O Si O O Si O Si O O O Si Si O O O O O O Si Si O O O O O O Si Si O O O O O Si Si O O O O Si O Si O Si Hf O O Hf O O Hf Hf Hf O O Hf O O Hf O O O O O O Hf Hf O O Hf O O O O O O O O Hf O O Hf O O Hf Hf O O Hf O O O O O O Hf O Hf O O O Hf O O O Hf Hf Hf Hf O O O O O Hf Hf O O O O V Sm Sm O V O O O O O O O O O V O Sm O Sm V", "tags": "111010101010111010011001010101100011111010010110000111001101001101000001211112221112221121212212111211121112221221221211222121111212212121212222111111111111111111111111", "positions_angstrom": [[9.115, 5.381, 13.888], [0.829, 0.369, 10.804], [10.491, 4.595, 13.527], [4.388, 4.452, 6.286], [2.711, 9.398, 11.851], [7.135, 4.186, 6.219], [5.179, 1.496, 16.517], [8.097, 5.47, 6.595], [5.593, 3.657, 14.32], [2.338, 1.19, 6.031], [6.531, 1.586, 10.023], [5.652, 2.505, 7.664], [5.905, 7.822, 9.839], [6.996, 6.519, 10.174], [0.411, 3.035, 13.691], [0.326, 8.301, 8.656], [6.847, 9.037, 10.238], [5.387, 7.601, 8.264], [7.51, 8.94, 7.197], [6.894, 2.315, 12.351], [1.391, 2.824, 14.974], [2.685, 3.723, 7.999], [7.8, 0.941, 7.788], [0.313, 1.863, 10.876], [9.202, 10.196, 5.642], [6.992, 3.058, 13.825], [0.176, 9.542, 5.973], [4.079, 3.351, 13.801], [9.549, 5.746, 5.894], [3.862, 0.912, 15.708], [0.036, 8.738, 12.024], [5.148, 8.707, 6.002], [6.307, 1.23, 8.436], [0.181, 9.492, 7.588], [1.233, 9.324, 11.156], [8.692, 6.792, 13.226], [9.462, 8.108, 9.444], [4.649, 7.767, 10.894], [7.325, 5.17, 9.312], [5.132, 10.328, 6.258], [7.339, 3.599, 17.202], [1.743, 5.409, 6.059], [5.978, 4.854, 8.5], [3.989, 3.229, 12.243], [0.517, 6.892, 7.866], [3.421, 1.77, 9.69], [4.203, 8.772, 12.125], [0.481, 6.482, 6.292], [0.49, 7.967, 5.506], [2.345, 2.781, 5.573], [3.814, 0.568, 5.713], [4.155, 7.937, 13.539], [1.514, 8.596, 9.716], [0.905, 2.532, 12.252], [2.765, 4.144, 6.428], [6.256, 7.944, 6.934], [7.684, 3.984, 10.368], [5.138, 10.05, 12.314], [8.501, 5.274, 8.17], [4.02, 9.814, 15.458], [6.557, 0.323, 5.596], [7.849, 10.387, 6.527], [4.622, 8.326, 15.045], [0.889, 2.653, 9.599], [1.267, 0.123, 5.401], [3.766, 1.816, 14.363], [5.297, 0.058, 7.884], [2.272, 2.344, 8.744], [1.971, 1.234, 7.614], [5.749, 4.013, 7.11], [7.004, 6.656, 6.315], [7.662, 2.468, 10.899], [9.893, 2.277, 24.164], [1.704, 0.618, 20.817], [4.457, 4.113, 20.746], [0.352, 5.782, 20.485], [9.106, 7.543, 17.219], [3.495, 4.026, 24.59], [2.052, 7.525, 23.068], [4.643, 5.774, 24.156], [8.189, 4.058, 19.255], [0.108, 3.9, 16.927], [4.242, 9.132, 18.846], [9.891, 5.776, 24.172], [5.893, 5.775, 22.571], [5.935, 0.524, 24.538], [8.27, 0.44, 19.345], [4.486, 0.502, 20.662], [8.743, 7.528, 24.599], [6.594, 1.869, 18.852], [8.746, 0.533, 24.598], [9.46, 9.374, 19.008], [8.744, 4.025, 24.594], [4.642, 9.272, 24.162], [0.384, 9.316, 20.46], [0.642, 9.27, 22.587], [4.102, 5.877, 18.977], [5.412, 2.268, 20.534], [9.726, 0.563, 20.798], [0.686, 4.028, 24.536], [4.459, 7.564, 20.818], [6.987, 5.848, 19.015], [7.985, 0.806, 17.037], [3.17, 9.273, 22.774], [1.766, 7.471, 20.954], [1.657, 9.124, 18.931], [10.4, 5.979, 17.09], [8.422, 2.278, 22.775], [0.686, 0.526, 24.537], [7.308, 7.527, 23.065], [9.158, 1.899, 10.927], [3.495, 7.524, 24.589], [9.894, 9.276, 24.174], [5.586, 5.856, 20.473], [8.421, 9.279, 22.787], [3.167, 5.775, 22.773], [8.255, 7.611, 19.184], [0.649, 2.275, 22.581], [6.977, 3.899, 20.833], [1.441, 2.488, 18.623], [0.641, 5.779, 22.585], [3.174, 2.274, 22.78], [5.936, 4.031, 24.537], [3.02, 7.602, 19.338], [3.495, 0.523, 24.593], [5.592, 9.279, 20.442], [1.758, 4.071, 20.795], [9.705, 4.065, 20.742], [9.135, 5.765, 15.466], [7.309, 0.528, 23.07], [1.461, 6.029, 18.716], [8.42, 5.778, 22.784], [5.935, 7.521, 24.533], [3.052, 4.135, 19.182], [7.306, 4.028, 23.065], [0.286, 2.291, 20.45], [4.642, 2.275, 24.169], [7.022, 0.515, 20.948], [5.896, 2.281, 22.586], [3.256, 4.677, 14.334], [0.685, 7.527, 24.546], [5.896, 9.271, 22.58], [2.057, 4.024, 23.064], [2.058, 0.524, 23.066], [3.017, 4.454, 16.986], [9.197, 2.28, 19.049], [1.428, 6.274, 15.763], [7.972, 4.282, 13.601], [1.044, 2.489, 16.749], [2.98, 0.486, 18.958], [4.522, 1.364, 11.394], [3.966, 7.077, 15.973], [6.728, 2.04, 17.107], [4.06, 2.458, 18.966], [8.924, 10.008, 14.801], [10.397, 1.263, 16.478], [9.675, 2.014, 14.082], [6.985, 9.24, 18.957], [9.732, 7.487, 20.605], [7.361, 1.973, 14.997], [7.013, 7.552, 20.93], [2.615, 1.204, 16.702], [2.984, 5.617, 15.773], [6.199, 8.255, 15.27], [8.592, 8.135, 11.258], [9.452, 5.611, 18.853], [8.232, 7.892, 15.242], [8.951, 1.034, 15.364]]}, "structure_after_r2SCAN": {"cell_angstrom": [10.5, 10.5, 30.0], "elements": "Si O O O O O O Si O Si O O Si O Si Si O O O O O O O Si O Si Si Si O Si O O Si O Si O O O Si Si O O O O O O Si Si O O O O O O Si Si O O O O O Si Si O O O O Si O Si O Si Hf O O Hf O O Hf Hf Hf O O Hf O O Hf O O O O O O Hf Hf O O Hf O O O O O O O O Hf O O Hf O O Hf Hf O O Hf O O O O O O Hf O Hf O O O Hf O O O Hf Hf Hf Hf O O O O O Hf Hf O O O O V Sm Sm O V O O O O O O O O O V O Sm O Sm V", "tags": "111010101010111010011001010101100011111010010110000111001101001101000001211112221112221121212212111211121112221221221211222121111212212121212222111111111111111111111111", "positions_angstrom": [[9.01, 5.441, 13.832], [0.793, 0.396, 10.769], [10.374, 4.664, 13.426], [4.388, 4.452, 6.286], [2.832, 9.579, 11.728], [7.135, 4.186, 6.219], [5.04, 1.546, 16.41], [8.097, 5.47, 6.595], [5.489, 3.73, 14.28], [2.338, 1.19, 6.031], [6.513, 1.596, 10.02], [5.652, 2.505, 7.664], [5.886, 7.83, 9.823], [6.99, 6.554, 10.157], [0.308, 3.114, 13.618], [0.326, 8.301, 8.656], [6.765, 9.106, 10.166], [5.387, 7.601, 8.264], [7.51, 8.94, 7.197], [6.846, 2.343, 12.332], [1.269, 2.927, 14.908], [2.685, 3.723, 7.999], [7.8, 0.941, 7.788], [0.27, 1.89, 10.828], [9.202, 10.196, 5.642], [6.884, 3.138, 13.767], [0.176, 9.542, 5.973], [3.988, 3.461, 13.707], [9.549, 5.746, 5.894], [3.714, 1.004, 15.59], [0.179, 8.763, 12.057], [5.148, 8.707, 6.002], [6.307, 1.23, 8.436], [0.181, 9.492, 7.588], [1.3, 9.384, 11.118], [8.6, 6.859, 13.187], [9.472, 8.116, 9.464], [4.654, 7.743, 10.915], [7.32, 5.197, 9.306], [5.132, 10.328, 6.258], [7.156, 3.681, 17.097], [1.743, 5.409, 6.059], [5.978, 4.854, 8.5], [3.951, 3.341, 12.152], [0.517, 6.892, 7.866], [3.394, 1.759, 9.702], [4.221, 8.752, 12.134], [0.481, 6.482, 6.292], [0.49, 7.967, 5.506], [2.345, 2.781, 5.573], [3.814, 0.568, 5.713], [3.929, 7.928, 13.531], [1.534, 8.617, 9.697], [0.839, 2.559, 12.217], [2.765, 4.144, 6.428], [6.256, 7.944, 6.934], [7.675, 4.015, 10.377], [5.252, 9.922, 12.465], [8.501, 5.274, 8.17], [3.786, 9.893, 15.374], [6.557, 0.323, 5.596], [7.849, 10.387, 6.527], [4.387, 8.387, 15.025], [0.864, 2.67, 9.561], [1.267, 0.123, 5.401], [3.667, 1.886, 14.221], [5.297, 0.058, 7.884], [2.272, 2.344, 8.744], [1.971, 1.234, 7.614], [5.749, 4.013, 7.11], [7.004, 6.656, 6.315], [7.62, 2.492, 10.876], [9.587, 2.35, 24.102], [1.419, 0.682, 20.741], [4.185, 4.177, 20.715], [0.093, 5.831, 20.427], [8.928, 7.59, 17.198], [3.189, 4.099, 24.529], [1.747, 7.598, 23.007], [4.338, 5.847, 24.095], [7.949, 4.113, 19.213], [-0.067, 3.953, 16.844], [4.022, 9.134, 18.767], [9.585, 5.85, 24.111], [5.587, 5.848, 22.51], [5.629, 0.597, 24.477], [8.029, 0.514, 19.288], [4.233, 0.567, 20.575], [8.437, 7.601, 24.538], [6.39, 1.969, 18.754], [8.441, 0.606, 24.537], [9.215, 9.449, 18.948], [8.438, 4.098, 24.533], [4.336, 9.345, 24.101], [0.126, 9.372, 20.395], [0.337, 9.343, 22.526], [3.884, 5.928, 18.917], [5.172, 2.332, 20.46], [9.448, 0.628, 20.748], [0.38, 4.101, 24.476], [4.19, 7.618, 20.774], [6.765, 5.906, 18.963], [7.851, 0.875, 16.964], [2.865, 9.346, 22.713], [1.491, 7.524, 20.894], [1.393, 9.131, 18.868], [10.219, 6.034, 17.053], [8.116, 2.351, 22.714], [0.381, 0.6, 24.476], [7.002, 7.6, 23.004], [9.114, 1.899, 10.911], [3.189, 7.598, 24.528], [9.588, 9.349, 24.113], [5.335, 5.914, 20.411], [8.115, 9.352, 22.726], [2.861, 5.848, 22.712], [8.005, 7.68, 19.125], [0.344, 2.349, 22.52], [6.704, 3.967, 20.768], [1.236, 2.553, 18.544], [0.335, 5.852, 22.524], [2.868, 2.347, 22.719], [5.63, 4.104, 24.476], [2.779, 7.637, 19.287], [3.19, 0.596, 24.532], [5.334, 9.334, 20.375], [1.482, 4.129, 20.732], [9.423, 4.124, 20.708], [9.005, 5.792, 15.416], [7.003, 0.601, 23.009], [1.24, 6.07, 18.664], [8.114, 5.851, 22.723], [5.629, 7.594, 24.472], [2.825, 4.197, 19.143], [7.0, 4.101, 23.004], [0.028, 2.347, 20.394], [4.336, 2.348, 24.108], [6.744, 0.61, 20.872], [5.59, 2.354, 22.525], [3.15, 4.754, 14.291], [0.379, 7.6, 24.485], [5.59, 9.344, 22.519], [1.751, 4.098, 23.003], [1.752, 0.597, 23.005], [2.8, 4.53, 16.938], [8.988, 2.35, 18.977], [1.236, 6.323, 15.691], [7.862, 4.357, 13.538], [0.902, 2.584, 16.681], [2.746, 0.532, 18.832], [4.426, 1.287, 11.488], [3.726, 7.166, 15.985], [6.582, 2.12, 17.012], [3.881, 2.564, 18.87], [8.806, 10.118, 14.69], [10.282, 1.314, 16.386], [9.56, 2.107, 14.042], [6.747, 9.314, 18.899], [9.464, 7.537, 20.53], [7.254, 2.055, 14.95], [6.738, 7.625, 20.861], [2.469, 1.345, 16.571], [2.797, 5.687, 15.72], [5.952, 8.328, 15.296], [8.577, 8.321, 11.307], [9.237, 5.621, 18.778], [8.038, 7.985, 15.195], [8.834, 1.129, 15.303]]}, "notes_on_the_results": {"known_limit": "Where our DFT code holds a lanthanide's 4f shell in the core, it uses pslibrary's PAW files with an added f projector. That projector was set by agreement with VASP, so a repeat in VASP isn't wholly independent. "}, "run_times": ["melt and quench of 2 cells with the learned potential PET-MAD, 64 runs (168 atoms): 2,203 to 5,305 s each on 4 vCPUs (AMD EPYC, Intel Xeon).", "r²SCAN relaxation in our DFT code, 128 runs (168 atoms): 153 to 782 s each on 16 vCPUs (AMD EPYC, Intel Xeon).", "HSE06 single point in our DFT code, 4 runs (168 atoms): 536 to 917 s each on 16 vCPUs (AMD EPYC)."]}